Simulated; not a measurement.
{"formula": "Li6ZnO4", "space_group": "P4_2/nmc", "property": "electronic permittivity and Born charges", "method": {"name": "HSE06 perturbation theory, with the ions held, on the structure from r²SCAN", "program": "dft", "known_error": "In our tests of HSE06 on 19 crystals without moments, the electronic permittivity was typically 2% from the measured one, and at worst 35% too low."}, "notes": ["The indices and the reflectance, at normal incidence, hold well below the gap and above the vibrations, and the polarisability is by Clausius and Mossotti's relation. A single permittivity is a mean over directions, and the single index and the reflectance follow from the mean electronic permittivity. The principal indices are listed lowest first, and the birefringence is their spread.", "Tensors have x along a and y in the plane of a and b, and a Born tensor is that of the atom at its site's listed position, with a row for each direction of the field. An element's sites are numbered in the structure's order.", "The structure's stability wasn't tested in HSE06.", "The remaining notes are on the crystal's structure and ground state.", "The gap in r²SCAN is typically 20 to 30% too narrow, by our tests."], "structure": {"origin_choice": 2, "cell": {"a": 6.486, "c": 4.621}, "sites": [["Li", "4d", 0.25, 0.25, 0.2063], ["Li", "8f", 0.532, 0.468, 0.25], ["Zn", "2a", 0.75, 0.25, 0.75], ["O", "8g", 0.25, 0.0134, 0.4669]], "relaxed_in": "r²SCAN", "starting_structure": "a calculated one from the Materials Project"}, "values": {"electronic_permittivity": 2.88, "refractive_index": 1.7, "principal_refractive_indices": [1.673, 1.709, 1.709], "birefringence": 0.035, "reflectance_below_the_gap": 0.067, "electronic_polarisability_Å3_per_formula_unit": 8.94, "electronic_permittivity_tensor": [[2.92, 0, 0], [0, 2.92, 0], [0, 0, 2.8]], "born_charges_e": [{"site": "Li1", "mean": 0.94, "tensor": [[0.96, 0, 0], [0, 0.94, 0], [0, 0, 0.92]]}, {"site": "Li2", "mean": 0.96, "tensor": [[0.95, -0.05, 0.01], [-0.05, 0.95, 0.01], [0.07, 0.07, 0.97]]}, {"site": "Zn", "mean": 1.8, "tensor": [[1.91, 0, 0], [0, 1.91, 0], [0, 0, 1.59]]}, {"site": "O", "mean": -1.88, "tensor": [[-1.76, 0, 0], [0, -2.05, -0.26], [0, -0.19, -1.83]]}]}, "ground_state": {"method": "r²SCAN", "program": "dft", "energy_above_hull_meV_per_atom": 0, "magnetic_order": "none"}, "run_times": {"this_property": ["HSE06 single point (22 atoms, 16 k-points): 11 s on 16 vCPUs (AMD EPYC).", "HSE06 DFPT permittivity and Born charges with their ground state (22 atoms, 16 k-points, further k-points of its own for the field's response): 50 s on 16 vCPUs (AMD EPYC).", "Together these used 16 vCPU-minutes."]}}